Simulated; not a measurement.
{"formula": "Sc2PdAl", "space_group": "P4/mmm", "property": "plasma frequency and Fermi velocity", "method": {"name": "r²SCAN", "program": "The DFT code and BoltzTraP2 26.3.1", "known_error": "In our tests on 28 metals, its plasma frequencies missed the measured ones by 13% in the median and were mostly too high, most of all in the magnets Fe and FeSn, at 1.7 and 2.6 times the measured."}, "notes": ["BoltzTraP2 interpolated the bands from 605 irreducible k-points. The sums over the Fermi surface are at 300 K, without spin–orbit coupling. The plasma frequency is Drude's, unscreened. All electrons are taken to have one mean free path λ, which isn't calculated. Correlations that make electrons heavier are left out."], "structure": {"cell": {"a": 3.365, "c": 6.57}, "sites": [["Sc", "2g", 0, 0, 0.2397], ["Pd", "1c", 0.5, 0.5, 0], ["Al", "1d", 0.5, 0.5, 0.5]], "relaxed_in": "r²SCAN", "starting_structure": "a calculated one from the Alexandria database"}, "values": {"plasma_frequency_eV": 4.09, "rms_fermi_velocity_1e5_m_per_s": 5.43, "resistivity_times_mean_free_path_1e-16_ohm_m2": 16.6, "lowest_plasma_frequency_eV": 3.65, "highest_plasma_frequency_eV": 4.29, "resistivity_times_mean_free_path_along_best_axis_1e-16_ohm_m2": 14.9, "resistivity_times_mean_free_path_along_worst_axis_1e-16_ohm_m2": 21.2}, "ground_state": {"method": "r²SCAN", "program": "dft", "energy_above_hull_meV_per_atom": 19, "magnetic_order": "none"}, "notes_on_the_results": {"notes": ["The plasma frequency is 4.29 eV in the ab plane and 3.65 along c, with a root mean square of 4.09. On their own k-mesh, these sums have 0.40 states per eV and atom at the Fermi level.", "The resistivity times λ is 14.9 × 10⁻¹⁶ Ω m² in the ab plane and 21.2 along c, with a harmonic mean of 16.6."]}, "run_times": {"this_property": ["r²SCAN single point with band energies, 5 runs (4 atoms, 576 k-points): from 9 s to 13 s (both of those: bands at 320 k-points) on 4 vCPUs (AMD EPYC), summing to 57 s.", "BoltzTraP2, band interpolation and Boltzmann transport, 3 runs (4 atoms, 4 bands): from 6 s (105 irreducible k-points) to 8 s (252 irreducible k-points) on 4 vCPUs (AMD EPYC), summing to 21 s.", "Together these used 5.2 vCPU-minutes."]}}